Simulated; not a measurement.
{"material": "amorphous SiO₂/largely crystalline HfO₂ with an oxide layer of 75% Lu and 25% Sr", "family": "dipole layers between amorphous silica and largely crystalline hafnia", "design": {"dopant": "Lu", "codopant": "Sr", "share": 25}, "added_cations_1e14_per_cm2": {"Lu": 5.44, "Sr": 1.81}, "method": "Learned potentials made this structure. NEP89 quenched the two films, and PET-MAD relaxed them, and then, with every mass set to 25 u, melted the middle of the stack at 5000 K, held it at 3200 K for 4.5 ps, cooled it to 1400 K in 9 ps and then to 100 K, and relaxed it. r²SCAN at 500 eV (PAW, Γ point, dipole correction) then relaxed it for up to 12 steps, towards 0.12 eV/Å. Atoms tagged 0 stayed where the potentials put them, and those tagged 2 moved as one body. The undoped stacks' and crystalline oxides' values were calculated beforehand in the DFT code, with the same PAW files. A threshold shift is the vacuum step of a blank, which is the same stack with a layer of HfO₂, less this stack's.", "check_against_measurements": "This method missed its check: for six elements, differences between mean shifts were 0.32 V off, where 0.25 was allowed and predicting no change gives 0.44. That supports a large change's direction, and not its size. The other quantities are unchecked. No measured shift was compared for Lu. Measured with Sr alone, in other stacks: the most negative of five caps of unknown dose (Kirsch et al., Applied Physics Letters, 2008), whose shifts were 0.25 to 0.6 V in size (Sivasubramani et al., VLSI Symposium 2007).", "limits": "There is no silicon channel, gate metal or fixed charge, and the layer was put at the interface by hand. The potentials have no explicit long-range electrostatics. PET-MAD's energies favour large dipoles more than r²SCAN's do, so it probably exaggerates differences between layers. The slab's free faces can set its gap. The melt's height is fixed by an assumed volume for each oxide, which the added thickness mostly repeats.", "note": "This is one small glass. Its step scatters from glass to glass by 0.6 to 1.2 V, depending on the layer, so only the mean of many is a prediction. A state's shares are as the DFT code divides it among the atoms, and another division would give other shares.", "zero_of_the_shifts": "The blank only adds HfO₂ to HfO₂, which should shift nothing, yet its vacuum step lies 0.26 ± 0.05 V from that of the stack with no layer, for an unknown cause. So the zero of these shifts is unsure by about that much, and those from the blank were mostly more negative than the measured ones.", "threshold_shift_of_all_cells_V": {"mean": -0.418, "standard_error": 0.079, "cells": 126, "mean_from_the_stack_with_no_layer": -0.154}, "r2SCAN": {"vacuum_step_hafnia_less_silica_eV": -1.619, "slab_gap_eV": 3.692, "highest_filled_state_shares": {"Si": 0.01, "O": 0.89, "Hf": 0.0, "Sr": 0.01, "Lu": 0.09}, "lowest_empty_state_shares": {"Si": 0.0, "O": 0.4, "Hf": 0.6, "Sr": 0.0, "Lu": 0.0}, "threshold_shift_V": 0.215, "largest_force_left_eV_per_angstrom": 0.461, "dopants": {"Lu": {"effective_coordination_number": 5.06, "oxygen_bond_angstrom": 2.204, "share_of_its_oxygens_on_Si": 0.62, "share_of_its_oxygens_on_Hf": 0.46}, "Sr": {"effective_coordination_number": 4.5, "oxygen_bond_angstrom": 2.47, "share_of_its_oxygens_on_Si": 0.91, "share_of_its_oxygens_on_Hf": 0.09}}, "Si_O_Si_bridges": 38, "oxygens_on_one_Si": 19, "O_O_bonds": 0}, "structure_from_the_learned_potentials": {"cell_angstrom": [10.5, 10.5, 29.0], "elements": "Si O Si O O Si Si O Si O O O O Si O Si O O O O Si O Si O O Si Si Si O O O O Si O O Si O O O Si O O O Si O Si O O O O O O O Si Si O O O O O O O Si Si Si O Si O O Si O O O Hf O O O Hf Hf O Hf O O O O O O O O O O Hf O O O Hf O O O Hf O O O O O Hf O O O Hf O Hf O Hf Hf O Hf O O O O O Hf Hf O Hf Hf O O O Hf O Hf Hf O O Hf O O O Hf O Hf Hf O O O Sr O Lu Lu Lu O Lu O Sr O O Lu O O O Lu", "tags": "0000110001101111111110100001111010101101010011010100110011100000000011001221112122121221222111111121221122212212212212111222111122122112212221111111111111111111111", "positions_angstrom": [[4.75, 7.036, 8.711], [2.42, 5.132, 5.965], [0.911, 1.338, 6.23], [9.968, 1.146, 5.461], [8.267, 7.743, 16.034], [7.116, 5.461, 9.33], [4.015, 5.354, 6.343], [6.361, 6.863, 8.921], [9.177, 10.267, 5.894], [9.987, 7.442, 9.627], [2.243, 0.705, 10.828], [8.077, 5.046, 8.064], [8.948, 4.56, 13.256], [3.877, 0.529, 10.788], [6.176, 4.374, 9.892], [9.825, 0.607, 13.048], [1.996, 4.178, 10.659], [5.671, 2.419, 14.238], [4.321, 0.89, 9.219], [1.416, 9.128, 9.697], [1.334, 4.816, 9.377], [4.184, 5.686, 7.952], [3.988, 8.036, 11.579], [8.884, 2.545, 8.176], [4.571, 6.675, 5.555], [6.017, 2.934, 6.318], [1.333, 4.062, 6.559], [7.67, 5.186, 12.539], [9.209, 9.567, 17.882], [6.369, 4.256, 12.529], [2.588, 8.002, 12.248], [9.097, 10.41, 7.534], [6.024, 7.435, 13.852], [2.568, 8.235, 5.574], [4.536, 1.716, 11.652], [8.727, 3.839, 7.203], [0.125, 9.996, 11.995], [6.791, 1.308, 9.986], [7.56, 3.459, 6.113], [9.795, 6.172, 10.61], [10.188, 4.301, 6.565], [9.152, 5.905, 17.834], [1.618, 2.688, 5.724], [0.97, 7.788, 8.927], [1.762, 6.375, 9.03], [0.855, 10.388, 10.6], [4.386, 8.223, 7.651], [9.982, 10.134, 14.37], [6.209, 0.022, 7.57], [10.096, 0.7, 9.908], [0.701, 8.116, 7.392], [10.209, 9.089, 5.374], [10.235, 4.851, 9.708], [5.296, 5.806, 16.6], [6.171, 10.5, 5.94], [0.667, 1.459, 7.83], [8.115, 5.807, 10.845], [4.449, 9.575, 11.217], [4.093, 7.22, 10.149], [5.818, 1.536, 5.479], [7.659, 10.104, 5.364], [1.819, 3.884, 8.08], [4.148, 8.184, 6.028], [5.887, 1.155, 8.68], [1.2, 8.951, 6.088], [4.926, 4.071, 5.925], [9.696, 1.158, 8.42], [5.078, 9.391, 5.439], [0.052, 6.201, 11.989], [1.683, 6.078, 16.106], [1.77, 10.483, 6.1], [5.759, 2.565, 7.889], [6.781, 7.636, 19.888], [4.365, 2.491, 23.212], [0.365, 9.494, 21.623], [6.735, 0.755, 19.941], [7.408, 6.54, 13.484], [5.354, 9.47, 19.499], [7.031, 7.741, 22.109], [9.5, 0.707, 19.79], [4.368, 5.99, 23.211], [3.222, 0.742, 23.633], [9.151, 2.484, 18.083], [5.664, 7.739, 23.581], [1.505, 4.262, 19.893], [0.367, 5.993, 21.623], [5.616, 9.493, 21.625], [6.368, 8.915, 14.204], [0.412, 4.241, 23.578], [8.141, 2.491, 21.82], [8.143, 5.991, 21.818], [6.587, 2.633, 15.952], [1.528, 7.695, 19.865], [4.014, 2.233, 17.869], [3.96, 9.559, 17.929], [8.095, 4.2, 18.337], [1.461, 9.578, 18.026], [9.507, 7.717, 19.6], [8.472, 4.241, 23.631], [0.153, 5.957, 19.473], [5.613, 2.492, 21.625], [3.223, 7.742, 23.632], [7.568, 0.92, 16.259], [1.388, 5.985, 17.787], [0.362, 2.49, 21.62], [9.617, 2.49, 23.208], [3.221, 4.242, 23.636], [2.674, 4.833, 15.903], [5.663, 4.24, 23.581], [9.62, 9.49, 23.211], [4.286, 4.298, 19.522], [9.616, 5.99, 23.208], [0.415, 0.742, 23.58], [2.731, 7.941, 18.127], [1.78, 4.241, 22.107], [2.893, 9.492, 21.821], [2.757, 0.719, 18.421], [5.616, 5.99, 21.624], [6.729, 9.447, 18.038], [5.369, 6.49, 15.099], [6.635, 2.563, 18.045], [8.474, 0.743, 23.636], [4.367, 9.491, 23.21], [7.03, 0.741, 22.11], [2.638, 4.035, 13.284], [0.086, 9.49, 19.497], [8.084, 7.83, 18.103], [8.181, 0.764, 12.957], [2.89, 2.492, 21.822], [2.894, 5.99, 21.821], [5.262, 2.482, 19.521], [5.663, 0.743, 23.582], [1.78, 0.74, 22.106], [0.142, 2.485, 19.515], [1.444, 2.31, 17.979], [8.142, 9.492, 21.827], [1.782, 7.741, 22.107], [1.507, 0.738, 20.023], [8.473, 7.738, 23.635], [0.414, 7.742, 23.579], [7.029, 4.241, 22.107], [9.512, 4.276, 19.787], [5.349, 6.052, 19.553], [8.023, 0.719, 18.331], [0.068, 2.011, 12.856], [5.084, 7.252, 12.555], [0.388, 6.02, 15.137], [4.091, 3.466, 9.792], [6.545, 6.034, 17.68], [8.838, 5.797, 15.325], [6.603, 1.973, 12.089], [4.427, 4.218, 14.055], [5.19, 4.238, 16.222], [0.784, 3.989, 12.535], [4.2, 7.734, 19.69], [0.875, 8.13, 13.663], [7.936, 4.058, 16.135], [4.139, 6.27, 17.646], [2.777, 4.041, 17.968], [2.285, 7.586, 16.086], [4.204, 0.71, 19.874], [6.792, 4.365, 19.928], [8.055, 9.731, 15.121]]}, "structure_after_r2SCAN": {"cell_angstrom": [10.5, 10.5, 29.0], "elements": "Si O Si O O Si Si O Si O O O O Si O Si O O O O Si O Si O O Si Si Si O O O O Si O O Si O O O Si O O O Si O Si O O O O O O O Si Si O O O O O O O Si Si Si O Si O O Si O O O Hf O O O Hf Hf O Hf O O O O O O O O O O Hf O O O Hf O O O Hf O O O O O Hf O O O Hf O Hf O Hf Hf O Hf O O O O O Hf Hf O Hf Hf O O O Hf O Hf Hf O O Hf O O O Hf O Hf Hf O O O Sr O Lu Lu Lu O Lu O Sr O O Lu O O O Lu", "tags": "0000110001101111111110100001111010101101010011010100110011100000000011001221112122121221222111111121221122212212212212111222111122122112212221111111111111111111111", "positions_angstrom": [[4.75, 7.036, 8.711], [2.42, 5.132, 5.965], [0.911, 1.338, 6.23], [9.968, 1.146, 5.461], [8.997, 7.498, 15.594], [7.077, 5.44, 9.281], [4.015, 5.354, 6.343], [6.361, 6.863, 8.921], [9.177, 10.267, 5.894], [9.992, 7.494, 9.643], [2.339, 0.722, 10.792], [8.077, 5.046, 8.064], [9.099, 4.289, 12.978], [3.96, 0.447, 10.795], [6.119, 4.386, 9.858], [10.164, 0.564, 13.075], [1.855, 4.17, 10.627], [5.964, 2.08, 14.139], [4.368, 0.88, 9.26], [1.506, 9.107, 9.684], [1.306, 4.828, 9.316], [4.184, 5.686, 7.952], [4.127, 7.907, 11.564], [8.884, 2.545, 8.176], [4.571, 6.675, 5.555], [6.017, 2.934, 6.318], [1.333, 4.062, 6.559], [7.809, 4.978, 12.334], [9.929, 9.312, 17.497], [6.528, 4.015, 12.401], [2.887, 7.732, 12.498], [9.097, 10.41, 7.534], [6.311, 7.283, 13.598], [2.568, 8.235, 5.574], [4.712, 1.503, 11.744], [8.727, 3.839, 7.203], [0.351, 9.959, 11.978], [6.878, 1.233, 9.942], [7.56, 3.459, 6.113], [9.811, 6.173, 10.558], [10.188, 4.301, 6.565], [9.715, 5.62, 17.424], [1.618, 2.688, 5.724], [0.97, 7.788, 8.927], [1.757, 6.381, 9.019], [0.959, 10.393, 10.544], [4.386, 8.223, 7.651], [10.383, 10.121, 14.393], [6.209, 0.022, 7.57], [10.152, 0.674, 9.903], [0.701, 8.116, 7.392], [10.209, 9.089, 5.374], [10.206, 4.915, 9.581], [5.778, 5.685, 16.246], [6.171, 10.5, 5.94], [0.667, 1.459, 7.83], [8.139, 5.733, 10.764], [4.448, 9.46, 11.17], [4.029, 7.15, 10.119], [5.818, 1.536, 5.479], [7.659, 10.104, 5.364], [1.819, 3.884, 8.08], [4.148, 8.184, 6.028], [5.887, 1.155, 8.68], [1.2, 8.951, 6.088], [4.926, 4.071, 5.925], [9.696, 1.158, 8.42], [5.078, 9.391, 5.439], [0.059, 6.211, 11.95], [2.122, 5.613, 15.696], [1.77, 10.483, 6.1], [5.759, 2.565, 7.889], [7.522, 7.394, 19.462], [5.147, 2.212, 22.766], [1.146, 9.216, 21.177], [7.488, 0.381, 19.537], [7.638, 6.291, 13.342], [6.124, 9.161, 19.035], [7.813, 7.462, 21.663], [10.282, 0.461, 19.397], [5.149, 5.71, 22.765], [4.004, 0.462, 23.188], [9.989, 2.184, 17.614], [6.446, 7.46, 23.135], [2.304, 3.953, 19.488], [1.149, 5.714, 21.177], [6.397, 9.214, 21.179], [6.679, 8.737, 14.025], [1.194, 3.962, 23.132], [8.923, 2.212, 21.374], [8.925, 5.712, 21.372], [6.784, 2.31, 15.884], [2.274, 7.383, 19.354], [4.988, 1.865, 17.217], [4.703, 9.228, 17.441], [8.85, 3.844, 17.933], [2.185, 9.362, 17.555], [10.265, 7.435, 19.148], [9.253, 3.962, 23.185], [0.831, 5.645, 19.05], [6.394, 2.213, 21.179], [4.005, 7.463, 23.187], [8.036, 0.757, 16.001], [1.853, 5.312, 17.311], [1.144, 2.211, 21.174], [10.398, 2.211, 22.762], [4.002, 3.963, 23.19], [3.234, 4.481, 15.414], [6.444, 3.961, 23.135], [10.401, 9.211, 22.766], [5.07, 3.961, 19.079], [10.398, 5.711, 22.762], [1.197, 0.463, 23.134], [3.419, 7.696, 17.676], [2.562, 3.962, 21.661], [3.675, 9.213, 21.375], [3.533, 0.423, 17.896], [6.397, 5.712, 21.178], [7.45, 9.159, 17.524], [5.575, 6.38, 14.803], [7.472, 2.274, 17.912], [9.255, 0.464, 23.19], [5.149, 9.212, 22.764], [7.812, 0.462, 21.664], [3.116, 3.824, 12.758], [0.825, 9.235, 19.05], [8.806, 7.56, 17.664], [8.515, 0.583, 12.935], [3.672, 2.213, 21.376], [3.676, 5.711, 21.375], [5.976, 2.153, 19.165], [6.445, 0.464, 23.136], [2.561, 0.461, 21.66], [0.97, 2.207, 19.061], [2.317, 2.037, 17.524], [8.924, 9.212, 21.381], [2.564, 7.462, 21.661], [2.304, 0.462, 19.552], [9.255, 7.459, 23.189], [1.196, 7.463, 23.133], [7.811, 3.962, 21.661], [10.29, 3.949, 19.38], [6.06, 5.789, 19.15], [8.788, 0.475, 17.941], [0.376, 1.986, 12.924], [5.459, 7.174, 12.246], [0.862, 5.402, 14.671], [4.068, 3.492, 10.302], [7.054, 6.044, 17.203], [9.224, 5.439, 14.967], [6.829, 1.682, 12.063], [4.745, 3.886, 13.846], [5.665, 4.104, 16.002], [1.048, 3.993, 12.609], [4.941, 7.486, 19.276], [0.999, 8.007, 13.651], [8.272, 3.746, 15.883], [4.596, 5.962, 17.331], [3.57, 3.782, 17.52], [2.589, 7.168, 15.789], [4.929, 0.422, 19.381], [7.583, 4.245, 19.5], [8.401, 9.534, 14.898]]}, "run_times": ["melt and quench of 2 cells with the learned potential PET-MAD, 64 runs (163 atoms): 2,035 to 5,457 s each on 4 vCPUs (AMD EPYC, Intel Xeon).", "r²SCAN relaxation, 127 runs (163 atoms): 138 to 1,285 s each on 16 vCPUs (AMD EPYC, Intel Xeon).", "HSE06 single point, 4 runs (163 atoms): 678 to 1,212 s each on 16 vCPUs (Intel Xeon)."]}